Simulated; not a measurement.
{"formula": "CsZnNpTe3", "space_group": "Cmcm", "property": "refractive index and optical absorption", "method": {"name": "r²SCAN+rVV10 by independent particles, moved to HSE06's gap, without excitons, local fields, phonons or spin–orbit coupling", "program": "dft", "known_error": "In our test on PbTe, whose gap spin–orbit coupling nearly closes, this method falsely made it a solar cell of 28% efficiency."}, "notes": ["In a magnet one shift for all transitions is crude, and those within an ion's own shell, which colour many such crystals, are missing. With Np, spin–orbit coupling could lower the edge by anything from almost nothing to about 1.2 eV, and no value from this spectrum is corrected for that. If p, d or f levels of Np and Te form a band edge, spin–orbit coupling mixes them, which can brighten a weak or forbidden transition, though not one that parity forbids, and can shrink the spread between polarisations. r²SCAN+rVV10 misplaces the f levels of Np, so the transitions from or to them are unreliable.", "Spin–orbit coupling, which is left out, splits a partly filled f shell, and may change the gap and this spectrum markedly.", "The onsets share the error of HSE06's gap. We have no test on such magnets, and in our tests on four magnetic dioxides of actinides HSE06 missed the measured gap by 0.3 eV on average.", "The remaining notes are on the crystal's structure and ground state.", "A partly filled 5f shell has several states in r²SCAN, and a calculation can end in one that is up to 0.1 eV per atom above the lowest, with another gap and another ranking of the magnetic orders.", "The ground state's moments on neptunium are the spins alone, without the orbital moments that spin–orbit coupling brings. The real moments on neptunium, and their order, may be quite different, or they may vanish.", "The ground state's two gaps alone don't show whether spin–orbit coupling has inverted the bands.", "With moments on an open 5f shell, the gap in r²SCAN+rVV10 was typically one to two thirds of HSE06's in our tests, both without spin–orbit coupling, which may narrow them.", "With spin–orbit coupling a gap in r²SCAN+rVV10 is usually too narrow, unless the bands are inverted, so it needn't be nearer the real one than the gap without.", "r²SCAN+rVV10 can choose the wrong magnetic order, or give one to a crystal that really has none."], "caution": "Some of these results are doubtful; see the notes after them.", "structure": {"cell": {"a": 4.477, "b": 16.66, "c": 11.892}, "sites": [["Cs", "4c", 0, 0.2571, 0.25], ["Zn", "4c", 0, 0.541, 0.25], ["Np", "4a", 0, 0, 0], ["Te", "4c", 0, 0.9418, 0.25], ["Te", "8f", 0, 0.3744, 0.5626]], "relaxed_in": "r²SCAN+rVV10", "starting_structure": "a calculated one from the Alexandria database"}, "values": {"refractive_index_at_long_wavelengths": 2.55, "electronic_permittivity": 6.51, "refractive_index_at_589_nm": 2.67, "refractive_index_at_589_nm_by_polarisation": {"along a": 2.68, "along b": 2.56, "along c": 2.92}, "birefringence_at_long_wavelengths": 0.315, "birefringence_at_589_nm": 0.355, "abbe_number": null, "onset_of_direct_absorption_at_1_per_μm_eV": 1.65, "onset_above_band_gap_eV": 0.13, "onset_of_direct_absorption_at_10_per_μm_eV": 2.52, "direct_absorption_at_589_nm_per_μm": 8.7, "efficiency_of_an_ideal_solar_cell_0.5_μm_thick_by_direct_absorption_percent": 27.2}, "ground_state": {"method": "r²SCAN+rVV10", "program": "dft", "energy_above_hull_meV_per_atom": 0, "magnetic_order": "ferromagnetic", "kind_of_order_is_decided_in_this_method": false}, "notes_on_the_results": {"notes": ["Spin–orbit coupling takes much of r²SCAN+rVV10's gap, so this spectrum, which lacks it, may be far from the real one.", "Every transition is moved up by 0.72 eV, which makes the least direct gap 1.57 eV, as in HSE06. The band gap in HSE06 is 1.52 eV, and without phonons nothing is absorbed between the two.", "The transition across r²SCAN+rVV10's least direct gap, at Γ, is forbidden or nearly so: its Kane energy 2|p|²/m is under 0.01 eV. The first transition at that point whose mean Kane energy is 1 eV or more lies 0.52 eV higher.", "Some polarisation reaches 1 per μm at 1.63 eV, and at 2.36 eV all of them do, a spread of 0.73 eV. By axis, it is first reached at 1.63 eV along a, 2.36 eV along b and 2.27 eV along c.", "Up to 9 eV, the mean ε₂, smoothed by 0.1 eV, has peaks of 1.9 at 2.0 eV, 9.6 at 5.0 eV and 8.2 at 6.9 eV.", "Light of 589 nm lies above the direct gap, so the index there is the real part of a complex one, which we haven't tested and which can change fast with the wavelength. The mean index doesn't rise from 656 nm to 486, where it is 2.80 and 2.78, so it has no Abbe number.", "Sunlight (AM1.5G) offers 28.4 mA/cm² above the band gap of 1.52 eV, of which a film 500 nm thick on a mirror, with no reflection at its front, absorbs 24.3. With only the radiative loss of a perfect absorber with that gap, a film's efficiency would be 27.2%.", "The remaining notes are on the crystal's structure and ground state.", "The magnetic order is undecided, since the lowest states are too close to rank with confidence."]}, "run_times": {"this_property": ["HSE06 single point with band energies, 2 runs (12 atoms, 20 k-points, bands at 5 k-points, spin-polarised): 12 to 14 min each on 16 vCPUs (Intel Xeon).", "PBEsol+U single point, 2 runs (12 atoms, 10 k-points, spin-polarised): 19 s to 5.4 min each on 4 vCPUs (Intel Xeon).", "PBEsol+U search for the lowest filling of the orbitals (12 atoms, 10 k-points, spin-polarised, light settings): 4.4 min on 4 vCPUs (Intel Xeon).", "r²SCAN+rVV10 single point with independent-particle optics, 2 runs (12 atoms, 120 k-points, spin-polarised): 2.5 min (1 k-point for the optics, 45 empty bands) and 24 min (99 empty bands, k·p interpolation between the k-points) on 16 vCPUs (Intel Xeon).", "Together these used 15 vCPU-hours."]}}